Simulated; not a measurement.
{"formula": "YCoRuGa2", "space_group": "I-4m2", "property": "electric field gradients and quadrupole couplings", "method": {"name": "r²SCAN", "program": "dft", "known_error": "In our tests on 74 crystals, none a known magnet or with a U, 83 quadrupole couplings lay typically 10% from the measured ones, but small ones can be far off, and in four salts with nearly degenerate d orbitals Fe's Mössbauer splittings were mostly 1.6 to 3 times too large."}, "notes": ["The gradients are for atoms at rest. Vzz is the tensor's principal value of largest size. A coupling is the size of eQVzz/h, for the isotope's tabulated quadrupole moment Q (Stone, IAEA, INDC(NDS)-0833, 2021).", "The gradients are those of the magnetic state, whose order, uneven filling of the orbitals or slight distortion can give a site a gradient or an asymmetry that the structure's symmetry forbids. Where it makes a site's atoms differ, the largest is given. An NQR line leaves out the hyperfine field of that order, which would split it.", "The remaining notes are on the crystal's structure and ground state.", "r²SCAN puts the magnetic metals Cr, Fe and Co too low in energy beside many of their compounds, so one that has been made can seem unstable, most of all where that element is among its competing phases."], "caution": "Some of these results are doubtful; see the notes after them.", "structure": {"cell": {"a": 4.218, "c": 9.573}, "sites": [["Y", "2a", 0, 0, 0], ["Co", "2c", 0, 0.5, 0.25], ["Ru", "2d", 0, 0.5, 0.75], ["Ga", "4e", 0, 0, 0.3669]], "relaxed_in": "r²SCAN", "starting_structure": "a calculated one from the Alexandria database"}, "values": {"sites": {"Y": {"Vzz_1e21_V_per_m2": -8.56, "asymmetry": 0.0}, "Co": {"Vzz_1e21_V_per_m2": 2.18, "asymmetry": 0.0, "isotope": "59Co", "quadrupole_coupling_size_MHz": 22.2, "highest_NQR_line_MHz": 4.75}, "Ru": {"Vzz_1e21_V_per_m2": 6.84, "asymmetry": 0.0, "isotope": "101Ru", "quadrupole_coupling_size_MHz": 76.1, "highest_NQR_line_MHz": 22.8}, "Ga": {"Vzz_1e21_V_per_m2": 5.34, "asymmetry": 0.94, "Vzz_axis": "along c (towards a neighbouring Ga)", "isotope": "69Ga", "quadrupole_coupling_size_MHz": 22.1, "highest_NQR_line_MHz": 12.6}}}, "ground_state": {"method": "r²SCAN", "program": "dft", "energy_above_hull_meV_per_atom": 119, "magnetic_order": "ferrimagnetic"}, "notes_on_the_results": {"notes": ["By Löwdin's projections, Ga's p orbital along the axis of Vzz holds 0.80 electrons, and the two across it 0.85 each on average. These counts move charge from anions to cations, so they compare only between sites with like neighbours, and to about 0.03 electron. In our tests an imbalance of under 0.2 electron followed the gradient poorly.", "At Y, Co and Ru, a coarser mesh of k-points may change the gradient by up to a quarter, or by 0.04 × 10²¹ V/m² where it is small.", "Where the asymmetry is near 1, Vzz's sign and axis say little.", "The remaining notes are on the crystal's structure and ground state.", "DFT often gives a metal weak moments that the real one lacks, so this one's may not be real."]}, "run_times": {"this_property": ["r²SCAN single point with electric field gradients (5 atoms, 4,800 k-points, spin-polarised): 1.9 min on 16 vCPUs (AMD EPYC).", "r²SCAN single point with electric field gradients (5 atoms, 2,025 k-points, spin-polarised): 2.9 min on 4 vCPUs (AMD EPYC).", "r²SCAN single point (5 atoms, 1,152 k-points, spin-polarised): 1.7 min on 4 vCPUs (AMD EPYC).", "Together these used 48 vCPU-minutes."]}}